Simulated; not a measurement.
{"material": "amorphous Al₄₇Si₃₃Hf₂₀ oxide", "nominal_atomic_percent": {"Al": 17.0, "Hf": 7.23, "O": 63.83, "Si": 11.93}, "how_its_cells_were_made": "The learned potential PET-MAD-S 1.6 cooled 6 melts of about 100 atoms (starting temperature 3600 to 4400 K) at 80 to 97 K/ps, with its pressure corrected to DFT's, to 45% of their starting temperature, and then to 300 K in a few ps. VASP, in r²SCAN+rVV10 without spin, then relaxed each glass's atoms and volume at 0 K. Springs kept the hot anions from pairing. So fast a quench leaves more disorder than a real glass has, and the composition may really crystallise or unmix.", "cell": "Number 6 of 6. One cell's values scatter about the glass's.", "atoms_in_the_cell": {"Al": 18, "Hf": 7, "O": 65, "Si": 12}, "structure": {"method": "A learned potential's quench, last relaxed in r²SCAN+rVV10 by our DFT code.", "cubic_cell_side_angstrom": 10.605, "positions_angstrom": {"Al": [[4.32, 0.46, 0.12], [7.65, 7.97, 9.66], [0.66, 7.97, 3.16], [0.56, 5.84, 5.72], [4.45, 2.85, 5.73], [9.33, 10.35, 2.58], [5.64, 8.38, 7.64], [2.97, 2.36, 2.65], [4.27, 4.74, 3.37], [6.18, 8.95, 1.74], [2.33, 9.32, 8.93], [10.39, 8.62, 0.19], [9.21, 6.16, 1.46], [7.85, 9.99, 6.84], [1.1, 2.94, 6.39], [3.42, 4.92, 7.15], [4.03, 7.87, 3.21], [10.18, 8.2, 7.62]], "Hf": [[10.46, 0.42, 5.08], [2.63, 8.0, 6.09], [9.07, 4.91, 7.8], [0.62, 3.84, 0.0], [6.41, 2.45, 8.88], [10.5, 3.41, 3.24], [4.95, 0.42, 7.24]], "O": [[4.94, 4.7, 6.07], [0.43, 5.02, 4.19], [9.6, 0.71, 9.09], [2.59, 4.07, 10.21], [4.23, 5.44, 8.57], [7.36, 8.76, 0.54], [7.37, 8.77, 8.1], [6.14, 2.22, 5.29], [1.46, 8.55, 10.42], [8.04, 3.21, 7.01], [0.32, 1.36, 6.89], [5.24, 0.66, 9.26], [6.05, 7.82, 3.2], [6.97, 6.32, 5.18], [7.56, 10.39, 2.59], [1.71, 10.06, 5.36], [2.25, 8.15, 2.3], [3.46, 1.81, 0.84], [5.01, 2.5, 7.51], [9.9, 6.63, 6.86], [4.92, 7.16, 6.57], [9.98, 2.3, 0.59], [10.25, 9.35, 3.64], [3.8, 0.98, 5.68], [6.11, 4.93, 3.25], [1.38, 8.42, 7.67], [0.03, 4.29, 6.65], [9.55, 9.5, 6.61], [7.09, 0.97, 7.51], [5.5, 0.09, 1.39], [2.93, 0.68, 3.19], [7.1, 5.83, 7.6], [8.45, 3.58, 3.71], [7.65, 1.23, 0.29], [5.23, 3.16, 10.27], [4.46, 8.39, 1.59], [9.86, 1.23, 3.26], [0.84, 2.28, 4.76], [10.28, 7.59, 1.62], [3.79, 3.2, 4.09], [8.25, 6.46, 2.87], [3.32, 6.93, 10.52], [3.95, 4.02, 1.82], [6.08, 9.66, 6.33], [10.26, 4.8, 1.56], [8.11, 6.35, 10.56], [10.17, 5.04, 9.4], [1.14, 7.46, 4.81], [3.83, 9.28, 7.7], [0.73, 2.74, 8.89], [7.57, 4.06, 9.38], [1.47, 3.03, 2.05], [9.53, 8.22, 9.32], [2.79, 3.37, 6.62], [3.46, 9.61, 10.38], [2.24, 6.07, 6.55], [7.63, 4.28, 1.31], [3.8, 6.3, 3.84], [6.43, 2.32, 2.45], [8.42, 0.8, 5.53], [9.79, 10.24, 0.84], [1.67, 0.3, 8.9], [5.62, 7.62, 9.27], [3.77, 9.07, 4.53], [5.64, 5.62, 0.2]], "Si": [[7.13, 5.03, 10.59], [6.83, 0.95, 1.72], [0.46, 1.23, 8.5], [4.65, 6.4, 9.76], [6.87, 6.47, 3.61], [3.06, 10.58, 4.6], [3.8, 3.38, 0.36], [6.01, 5.92, 6.42], [7.2, 3.72, 2.77], [2.94, 8.31, 0.74], [7.48, 1.99, 6.12], [9.28, 1.02, 0.04]]}}, "density": {"method": "The volume that VASP's r²SCAN+rVV10 gave after the learned potential's quench.", "known_error": "It was 4% from the measured density (root mean square) in 45 oxide glasses and dense films.", "g_per_cm3": 4.33}, "thermal_conductivity": {"method": "Calculated by the harmonic theory of Allen and Feldman, in r²SCAN+rVV10 without spin, by our plane-wave PAW DFT code. That relaxed the cell's atoms again at its volume, to 0.003 eV/Å, and found its force constants by perturbation theory, at 500 eV and Γ. They were interpolated to 4×4×4 wavevectors, with the long-ranged forces of the Born charges. A mode's diffusivity sums its couplings to the others by the heat flux, and we gave that sum's delta function a Gaussian's standard deviation of 1.4 meV, which is four spacings of the lower half of the modes. The modes have Bose–Einstein statistics, and the structure is frozen at every temperature. Anharmonicity, the long free paths of sound waves, any electrons' heat and a film's interfaces are left out.", "known_error": "It usually reads low, and it failed its check on films. For about 55 bulk oxide glasses at room temperature, it gave a median 0.8 of the measured value, and 0.65 to 1.1 for eight in ten. About a quarter of those were measured as diffusivities, which we multiplied by our own heat capacities. For 19 oxide and nitride films the median was 0.8 too, but that range was 0.5 to 1.6, and it predicted the changes between one laboratory's films no better than assuming none. In–Zn and In–Ga–Zn oxides read 0.45 to 0.75, and no oxide of Hf or Zr could be checked. Other temperatures are nearly unchecked, and the cold values can be much lower still, as Si₃N₄'s was at 100 K.", "at_300_k_w_per_m_k": 0.955, "along_x_y_and_z_at_300_k_w_per_m_k": [0.927, 1.0, 0.935], "by_temperature_w_per_m_k": {"100 K": 0.402, "150 K": 0.606, "200 K": 0.76, "250 K": 0.872, "300 K": 0.955, "400 K": 1.06, "500 K": 1.13, "600 K": 1.17}}, "dielectric_response": {"method": "Perturbation theory in r²SCAN+rVV10 by our DFT code, on a shifted 2×2×2 mesh, with the ions' part from the harmonic modes at Γ. One soft mode can dominate that part in a cell.", "known_error": "These weren't themselves checked against measurements. In 356 oxide cells both constants were a median 2% above those of a method in VASP, whose static constant erred by about 25% against measured oxides. That one was 1.6 to 1.8 times too high for five of nine films with much La or Zr, and only 0.4 to 0.6 of the four highest measured constants, those of Nb₂O₅, SrTa₂O₆, LaLuO₃ and a bismuth borate.", "electronic_dielectric_constant": 2.97, "static_dielectric_constant": 9.16, "mean_born_charges_e": {"Al": 2.87, "Hf": 4.54, "O": -1.89, "Si": 3.3}}, "run_times": ["r²SCAN+rVV10 relaxation, perturbation theory with a field and Allen–Feldman sums in our DFT code (102 atoms): 455 s on 16 vCPUs (AMD EPYC)."]}